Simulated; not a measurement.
{"formula": "KBa4Ti5O14F", "space_group": "P4/mmm", "property": "refractive index and optical absorption", "method": {"name": "r²SCAN by independent particles, moved to HSE06's gap, without excitons, local fields, phonons or spin–orbit coupling", "program": "dft", "known_error": "In our tests on 54 crystals with direct gaps over 1.2 eV, it missed the refractive index measured below the gap by 3% on average, while Abbe numbers were about a quarter too high, and absorption near the edge was often only half the measured."}, "notes": ["The onsets share the error of HSE06's gap. In our tests on 25 oxides of early transition metals to which it gave 2 to 4 eV, HSE06 missed the measured gap, mostly an edge of absorption, by 0.4 eV on average, and was usually too wide.", "The remaining notes are on the crystal's structure and ground state.", "The gap in r²SCAN is typically 20 to 30% too narrow, by our tests."], "values": {"refractive_index_at_long_wavelengths": 2.26, "electronic_permittivity": 5.11, "refractive_index_at_589_nm": 2.36, "refractive_index_at_589_nm_by_polarisation": {"across c": 2.41, "along c": 2.27}, "birefringence_at_long_wavelengths": 0.115, "birefringence_at_589_nm": 0.142, "abbe_number": 16, "onset_of_direct_absorption_at_1_per_μm_eV": 3.48, "onset_above_band_gap_eV": 0.92, "onset_of_direct_absorption_at_10_per_μm_eV": 3.74, "direct_absorption_at_589_nm_per_μm": 0, "efficiency_of_an_ideal_solar_cell_0.5_μm_thick_by_direct_absorption_percent": 1.4}, "structure": {"cell": {"a": 3.968, "c": 20.101}, "sites": [["K", "1a", 0, 0, 0], ["Ba", "2g", 0, 0, 0.1983], ["Ba", "2g", 0, 0, 0.3999], ["Ti", "1d", 0.5, 0.5, 0.5], ["Ti", "2h", 0.5, 0.5, 0.1044], ["Ti", "2h", 0.5, 0.5, 0.301], ["O", "2e", 0, 0.5, 0.5], ["O", "2h", 0.5, 0.5, 0.2003], ["O", "2h", 0.5, 0.5, 0.4001], ["O", "4i", 0, 0.5, 0.1016], ["O", "4i", 0, 0.5, 0.3006], ["F", "1c", 0.5, 0.5, 0]], "relaxed_in": "r²SCAN", "starting_structure": "a calculated one from the Materials Project"}, "ground_state": {"method": "r²SCAN", "program": "dft", "energy_above_hull_meV_per_atom": 27, "magnetic_order": "none"}, "notes_on_the_results": {"notes": ["Every transition is moved up by 1.05 eV, which makes the least direct gap 3.13 eV, as in HSE06. The band gap in HSE06 is 2.56 eV, and without phonons nothing is absorbed between the two. The calculated cell is nearly 5 copies of a smaller one, whose bands it folds together, so the least direct gap here may be an indirect gap of that smaller cell.", "The transition across r²SCAN's least direct gap, at Γ in this cell's folded zone, is weak: its Kane energy 2|p|²/m is 0.05 eV, as a mean over polarisations (0.08 across c and 0.00 along c). That is summed over the 2 transitions within about 0.03 eV of the lowest. The first transition at that point whose mean Kane energy is 1 eV or more lies 0.42 eV higher.", "Direct absorption that is under 1 per μm, but can still matter in a thick piece, begins at the least direct gap of 3.13 eV.", "The polarisations' onsets lie close together: their spread, from where one reaches 1 per μm to where all do, is 0.04 eV.", "Up to 10 eV, the mean ε₂, smoothed by 0.1 eV, has peaks of 8.5 at 5.5 eV and 3.7 at 8.3 eV.", "Sunlight (AM1.5G) offers 5.5 mA/cm² above the band gap of 2.56 eV, of which a film 500 nm thick on a mirror, with no reflection at its front, absorbs 0.7 by direct transitions. With only the radiative loss of a perfect absorber with that gap, a film's efficiency would be 1.4%."]}, "run_times": {"this_property": ["HSE06 single point with band energies (25 atoms, 36 k-points, bands at 3 k-points): 32 s on 16 vCPUs (Intel Xeon).", "r²SCAN single point with independent-particle optics (25 atoms, 50 k-points, 216 bands, k·p interpolation between the k-points): 2.0 min on 4 vCPUs (Intel Xeon).", "r²SCAN single point with independent-particle optics (25 atoms, 50 k-points, 1 k-point for the optics, 80 empty bands): 34 s on 4 vCPUs (Intel Xeon).", "Together these used 19 vCPU-minutes."]}}